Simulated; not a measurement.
{"formula": "CaNiPt2", "space_group": "R-3m", "property": "magnetic ground state among collinear orders", "method": {"name": "r²SCAN", "program": "dft", "known_error": "On metals of V to Ni other than oxides and halides in our tests, it told rightly whether a magnet has a net moment or is an antiferromagnet in 82 of 96, made strong magnets' net moments 14% too large on average, and gave moments to 13 of 22 that have no magnetic order. Its competing phases and elements may have used any of our builds. Put on one zero, their energies agreed within 0.13 meV per atom in nine of ten, but about one magnetic run in fifty ended in another state."}, "notes": ["The moments are spins alone, and a site's is that within a sphere whose radius is about 0.4 of its atom's shortest bond.", "A label such as Ni1 counts that element's sites, in the structure's order.", "The values with spin–orbit coupling rest on a further run, with no atom moved and the spins started along c. All the others leave it out.", "The polarisation is averaged over about 0.1 eV.", "Moments that are too large can reverse the polarisation's sign, as they do in iron.", "In our tests r²SCAN made most magnetic metals' net moments too large, a few by over half. A weak moment can be several times too large, and even a large one may not be real."], "caution": "Some of these results are doubtful; see the notes after them.", "values": {"magnetic_order": "ferrimagnetic", "kind_of_order_is_decided_in_this_method": false, "net_moment_μB_per_formula_unit": 0.2, "magnetisation_T": 0.035, "site_moments_μB": {"Ni1": -0.38, "Ni2": 0.46, "Pt": 0.03}, "spin_polarisation_at_fermi_level_percent": 1, "with_spin_orbit": {"sizes_of_spin_moments_μB": {"Ni": 0.41}, "net_spin_moment_μB_per_formula_unit": 0.2}, "without_it_on_the_same_k_points": {"sizes_of_spin_moments_μB": {"Ni": 0.45}, "net_spin_moment_μB_per_formula_unit": 0.17}, "list_of_orders": [{"order": "the ground state's order (spins opposed in none of the Ni2–Ni2 pairs at 3.10 Å, all of the Ni1–Ni2 pairs at 4.10 Å and all at 5.12 Å)", "energy_meV_per_magnetic_atom": 0}, {"order": "spins opposed in all of the Ni2–Ni2 pairs at 3.10 Å (0.5 μB on only 2/3 of the Ni)", "energy_meV_per_magnetic_atom": 3.3}, {"order": "spins opposed in all of the Ni2–Ni2 pairs at 3.10 Å, none of the Ni1–Ni2 pairs at 4.10 Å and all at 5.12 Å", "energy_meV_per_magnetic_atom": 8.4}]}, "structure": {"cell": {"a": 5.371, "c": 24.529}, "sites": [["Ca", "3a", 0, 0, 0], ["Ca", "6c", 0, 0, 0.141], ["Ni", "3b", 0, 0, 0.5], ["Ni", "6c", 0, 0, 0.3326], ["Pt", "18h", 0.1664, 0.8336, 0.2512]], "relaxed_in": "r²SCAN", "starting_structure": "a calculated one from the Open Quantum Materials Database"}, "ground_state": {"method": "r²SCAN", "program": "dft", "energy_above_hull_meV_per_atom": 68}, "notes_on_the_results": {"notes": ["Another order lies about as low in the rougher runs, and the net moment is small, so the kind of order isn't decided.", "By their coarse meshes of k-points, the list's energies can be several meV off.", "Spins are parallel out to 3.10 Å, and opposed in all of the Ni1–Ni2 pairs at 4.11 Å and in all at 5.12 Å. DFT often gives a metal weak moments that the real one lacks, so this one's may not be real.", "This is the lowest state found from ten collinear starts. The list's distances and energies, per Ni, are from rougher runs with fewer k-points, on the structure relaxed from parallel spins. Some spins of a parallel start turned over by themselves, so there is no relaxed parallel state to compare with. The list leaves out further states, from +9.8 up."]}}